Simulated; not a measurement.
{"formula": "UTaO5", "space_group": "P222_1", "property": "relaxed structure and formation energy", "method": {"name": "r²SCAN+U (U = 1 eV on uranium)", "program": "dft", "known_error": "On oxides and halides of Ce and uranium in our tests, it missed measured formation enthalpies by 0.04 eV per atom on average."}, "notes": ["A learned potential took the relaxation's first steps, and DFT finished it. No distortion of lower symmetry was looked for, except any that an order of spins or orbitals brings, so the crystal may be unstable against one.", "The values with spin–orbit coupling rest on a further run, with no atom moved and the spins started along c. All the others leave it out.", "The hull is built from a list of measured and predicted phases of these elements, in the same method. Most of those were relaxed by a learned potential and then loosely by DFT, which in a few left the potential's cell as it was.", "The energies of the metals with a U, and of O₂, F₂ and Cl₂, each have a shift that is fitted to measured formation enthalpies.", "A label such as O1 counts that element's sites, in the structure's order.", "The moments on uranium are the spins alone, without the orbital moment, which opposes the spin and is usually as large or larger. The real moments on uranium, and their order, may be quite different, or they may vanish.", "Uranium has no stable isotope, so this crystal is radioactive.", "Its gap is called direct or indirect in the zone of the magnetic cell, which is twice as large as the crystal's primitive cell and folds its bands.", "The formation energy isn't corrected for spin–orbit coupling.", "In our tests on UO₂, CeO₂ and CeF₃, the gap in r²SCAN+U was about 1 to 3 eV too narrow (against the measured gaps in Chen and Kaltsoyannis, J. Phys. Chem. C 126, 11426, 2022; Lukens et al., Chemical Science, 2023; and Itoh et al., Journal of Luminescence, 2009).", "With spin–orbit coupling a gap in r²SCAN+U is usually too narrow, so it needn't be nearer the real one than the gap without.", "r²SCAN+U can choose the wrong magnetic order, or give one to a crystal that really has none."], "caution": "Some of these results are doubtful; see the notes after them.", "values": {"formation_energy_eV_per_atom": -3.344, "energy_above_hull_meV_per_atom": 20, "band_gap_eV": 1.86, "gap_is_direct": true, "least_direct_gap_eV": 1.86, "density_g_per_cm3": 8.41, "volume_Å3_per_atom": 14.08, "magnetic_order": "antiferromagnetic", "kind_of_order_is_decided_in_this_method": true, "net_moment_μB_per_formula_unit": 0.0, "band_gap_with_spin_orbit_eV": 1.68, "dimensions_of_bonding": 3, "is_polar": false, "nearest_neighbours_Å": {"Ta–O": 1.8, "U–O": 2.04}, "neighbours": {"U": "7 O (2 at 2.04, 2 at 2.18 and 3 at 2.41 Å) [UO₇ pentagonal bipyramid]", "Ta": "6 O (5 at 1.80 to 2.01 and 1 at 2.27 Å) [TaO₆ octahedron, uneven bonds, angles 82 to 98°]", "O1": "2 Ta at 1.80 and 2.27 Å (180° apart)", "O2": "2 Ta at 1.97 Å (148° apart) and 1 U at 2.41 Å", "O3": "2 U at 2.04 Å (178° apart)", "O4": "1 Ta at 2.01 Å and 2 U at 2.18 and 2.41 Å"}, "shortest_distances_of_other_pairs_Å": {"U–Ta": 3.51, "U–U": 3.78, "Ta–Ta": 3.79}, "lowest_mixture_of_other_formulas": [{"formula": "UTa3O10", "space_group": "Fddd", "share_of_atoms": 0.667, "formation_energy_eV_per_atom": -3.291, "structure_is_from": "OQMD"}, {"formula": "U2O5", "space_group": "C2/c", "share_of_atoms": 0.333, "formation_energy_eV_per_atom": -3.477, "structure_is_by_analogy": true}], "energy_above_that_mixture_meV_per_atom": 9}, "structure": {"cell": {"a": 4.073, "b": 6.465, "c": 7.486}, "sites": [["U", "2c", 0, 0.4578, 0.25], ["Ta", "2a", 0.9292, 0, 0], ["O", "2a", 0.4868, 0, 0], ["O", "2c", 0, 0.0854, 0.25], ["O", "2d", 0.5, 0.4522, 0.25], ["O", "4e", 0.0091, 0.3037, 0.5436]], "relaxed_in": "r²SCAN+U (U = 1 eV on uranium)", "before_relaxation": {"source": "a calculated one, made by putting other elements into a structure from the Materials Project or the Crystallography Open Database and relaxing it with the learned potential PET-OMat", "space_group": "P222_1", "cell": {"a": 4.098, "b": 6.493, "c": 7.537}, "sites": [["U", "2c", 0, 0.4565, 0.25], ["Ta", "2a", 0.9306, 0, 0], ["O", "2a", 0.4868, 0, 0], ["O", "2c", 0, 0.0883, 0.25], ["O", "2d", 0.5, 0.4553, 0.25], ["O", "4e", 0.0082, 0.3041, 0.5459]]}}, "notes_on_the_results": {"notes": ["Through its 7 O, U shares edges with 2 U and 2 Ta, and corners with 2 U and 2 Ta. Through its 6 O, Ta shares edges with 2 U, and corners with 2 U and 4 Ta (Ta–O–Ta 148 to 180°).", "The formation energy is relative to uranium's fitted energy, bcc Ta and O₂'s fitted energy.", "The crystal lies 20 meV per atom above another structure of this formula, one from Alexandria in space group C2/c. That structure has a formation energy of −3.363 eV per atom and 14.0 Å³ per atom, and is listed with 14 atoms in its primitive cell. On its own mesh of k-points, that structure's gap is 1.9 eV in r²SCAN+U (a full calculation may find another magnetic order, and a gap that differs by about 1 eV).", "Occupations of the f shells' natural orbitals, out of 1 for each spin, with U = 1 eV on uranium: U, majority 0.99, 0.30, 0.17, 0.14, 0.10, 0.08, 0.06 and minority 0.22, 0.13, 0.12, 0.10, 0.07, 0.06, 0.02. These 5f orbitals are found without spin–orbit coupling, which would mix them, so the real states are combinations of them.", "The electrons with a U may settle in several states, and this is the lowest that a search found in this cell."]}, "run_times": {"relaxation_and_ground_state": ["The learned potential PET-OMat, first guess at the structure, which DFT may not use (14 atoms): 7 s on 4 vCPUs (AMD EPYC).", "r²SCAN+U single point, 19 runs: from 20 s (14 atoms, 45 k-points, light settings) to 1.7 min (28 atoms, 18 k-points, spin-polarised, light settings) on 4 vCPUs (Intel Xeon), summing to 22 min.", "r²SCAN+U single point, 3 runs (spin-polarised): from 55 s (14 atoms, 200 k-points) to 2.5 min (28 atoms, 120 k-points) on 16 vCPUs (Intel Xeon), summing to 4.3 min.", "r²SCAN+U search for the lowest filling of the orbitals, 2 runs (spin-polarised, light settings): 45 s (28 atoms, 8 k-points) and 51 s (14 atoms, 18 k-points) on 4 vCPUs (Intel Xeon).", "r²SCAN+U relaxation (14 atoms, 54 k-points, spin-polarised, 10 steps): 64 s on 16 vCPUs (AMD EPYC).", "r²SCAN+U single point with band energies, 4 runs (28 atoms, spin-polarised): from 29 s (3×3×3 k-mesh, bands at 13 k-points) to 2.1 min (120 k-points, bands at 27 k-points) on 16 vCPUs, summing to 5.4 min.", "r²SCAN+U+SOC single point with band energies, 2 runs (28 atoms, 3×3×3 k-mesh): 5.7 min (bands at 13 k-points) and 12 min (with a search for the band edges over many further k-points) on 16 vCPUs.", "Together these used 9.2 vCPU-hours."]}}